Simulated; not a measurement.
{"formula": "TiCd", "space_group": "P4/nmm", "property": "orbital make-up of the electronic states", "method": {"name": "r²SCAN, with Löwdin's projections of the states", "program": "our DFT code", "known_error": "In our tests on 61 crystals, our DFT code and VASP agreed within 0.05 eV on a centre and 1 point on a share nine times in ten, but another choice of orbitals often changes a share by 10 to 60% of itself, and typically moves a centre by 0.1 eV, or by 0.3 for an early metal's d and 0.7 for a metal's p."}, "notes": ["Our DFT code projects the states on free atoms' orbitals, made orthogonal by Löwdin's method, and our own script averages over energy, so counts and shares are approximate.", "A shell's centre is the mean energy of the middle 80% of its filled states, over all its element's atoms, and its marks are the means around their 10% and 90% points. Its count includes its share of the bonds, so a formally empty shell has one too.", "In our tests against measurement (in arXiv:1505.05245 and arXiv:2007.11150), r²SCAN put the d states of Zn and Cd 1.6 to 3.2 eV too high.", "Energies are from the Fermi level, and states are counted down to −17 eV. A shell may have gaps between its marks, so its centre is a mean and needn't be a level. Weight in a distant band can pull a mark far out, and the centre too.", "Densities of states are of both spins, and are converged to about 5%, except beside narrow peaks and in dips. Those at the Fermi level are averaged over about 0.1 eV, so beside a steep edge they take in its tail.", "The rest of the states lies in shells that aren't named, such as most elements' outer s, or in no orbital, as between the atoms. Most metals' empty p shells aren't projected on, so their neighbours' counts and shares take in part of that weight."], "caution": "The crystal's structure or ground state is in some doubt; see the notes after the results.", "structure": {"origin_choice": 2, "cell": {"a": 2.873, "c": 9.115}, "sites": [["Ti", "2c", 0.25, 0.25, 0.1124], ["Cd", "2c", 0.25, 0.25, 0.6328]], "relaxed_in": "r²SCAN", "starting_structure": "a measured one from the Crystallography Open Database"}, "values": {"filled_shells": {"Ti 3d": {"electrons_per_atom": 3.0, "centre_eV": -1.2, "lower_mark_eV": -2.6, "upper_mark_eV": -0.3}, "Cd 4d": {"electrons_per_atom": 10.0, "centre_eV": -9.3, "lower_mark_eV": -10.0, "upper_mark_eV": -8.7}}, "states_at_the_fermi_level_per_eV_per_atom": 0.58, "mean_states_per_eV_per_atom_in_ranges_from_the_fermi_level": {"−1.5 to 0 eV": 0.92, "−0.3 to 0 eV": 0.63, "0 to 0.3 eV": 0.39, "0 to 1.5 eV": 0.84}, "shares_at_the_fermi_level_percent": {"Ti 3d": 77, "the rest": 22}, "states_at_the_fermi_level_per_eV_per_atom_of_its_element": {"Ti 3d": 0.9, "Cd 4d": 0.006}}, "ground_state": {"method": "r²SCAN", "program": "our DFT code", "energy_above_hull_meV_per_atom": 0, "magnetic_order": "antiferromagnetic"}, "notes_on_the_results": {"notes": ["Within 1.5 eV of the Fermi level the density of states, per eV and atom and averaged over about 0.1 eV, is highest (1.90) at the upper end of that range. Within 1.5 eV of the Fermi level it is lowest (0.36) at +0.25 eV.", "The remaining notes are on the crystal's structure and ground state.", "Only some starts reach its moments, and DFT often gives such a metal moments that the real one lacks, so this one's may not be real."]}, "run_times": {"this_property": ["Our DFT code, r²SCAN single point with density of states (4 atoms, 576 k-points, 4,232-point k-mesh for the density of states, spin-polarised): 28 s on 16 vCPUs (AMD EPYC)."]}}